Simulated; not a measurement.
{"formula": "ScCr2Te4", "space_group": "C2/m", "property": "magnetocrystalline anisotropy and orbital moments", "method": {"name": "r²SCAN with spin–orbit coupling, in the projected form, by second variation, summed by tetrahedra", "program": "dft", "known_error": "On 20 ferromagnetic metals in our tests, given their measured structures and orders, it had the measured easy direction for 16 and the anisotropy constant within a factor of two for 10, but another order can reverse its sign. r²SCAN has no unique form for spins that can tilt. On 60 random magnets with small cells, in the DFT code but with smearing, older PAW data and coarser k-meshes, the spin–orbit part in its multicollinear form, which we trust less, differed from the projected form's by a median of 21%, and had the other sign for 6. In the projected form, second variation came within 10% of self-consistent runs for 56 of the 58 of those that had both."}, "notes": ["The anisotropy field is 2K/M, the magnetic hardness is √(K/μ₀M²), and the bound on the energy product is for a coercivity as large as that field.", "The anisotropy is for 0 K, and includes the dipolar energy. We haven't tested the orbital moments against measurements.", "An element's sites are numbered as they come in the structure.", "The remaining notes are on the crystal's structure and ground state.", "r²SCAN+rVV10 can give a metal moments that are too large, or that the real one lacks, and can choose the wrong order.", "r²SCAN puts the magnetic metals Cr, Fe and Co too low in energy beside many of their compounds, so this crystal's energy above the hull may be too high."], "values": {"anisotropy_constant_MJ_per_m3": 0.71, "anisotropy_energy_meV_per_magnetic_atom": 0.4, "easy_axis": "[1 0 0.11]", "hard_axis": "[0.21 0 1]", "direction_is_clear_of_the_k_point_error": true, "anisotropy_field_T": 4.0, "magnetic_hardness_parameter": 2.12, "bound_on_the_energy_product_kJ_per_m3": 39, "spin_magnetisation_T": 0.44, "orbital_moments_μB": {"spins along [1 0 0.11]": {"Sc": 0.005, "Cr": 0.022, "Te1": 0.024, "Te2": 0.015}, "spins along b": {"Sc": 0.003, "Cr": 0.021, "Te1": 0.022, "Te2": 0.017}}}, "structure": {"cell": {"a": 14.729, "b": 4.002, "c": 7.076, "beta": 118.27}, "sites": [["Sc", "2a", 0, 0, 0], ["Cr", "4i", 0.2568, 0, 0.275], ["Te", "4i", 0.1276, 0, 0.4601], ["Te", "4i", 0.3644, 0, 0.0311]], "relaxed_in": "r²SCAN+rVV10", "starting_structure": "a calculated one from the Alexandria database"}, "ground_state": {"method": "r²SCAN+rVV10", "program": "dft", "energy_above_hull_meV_per_atom": 31, "magnetic_order": "ferromagnetic"}, "notes_on_the_results": {"notes": ["Spin–orbit coupling is added to the collinear state by second variation. In r²SCAN the spin moments within atomic spheres are Sc 0.18, Cr 3.43, Te1 −0.16, Te2 −0.10 μB.", "The easiest direction is [1 0 0.11]. Spins along b cost 0.40 meV per magnetic atom more, and along [0.21 0 1], the hardest, 0.64. The barrier between the first two is K = 0.71 MJ/m³, to within about 0.03 from the k-points and how they are summed.", "In meV per magnetic atom, the energy along b less that along [1 0 0.11] is made of +0.43 from spin–orbit coupling in second variation with smearing, +0.01 from removing the smearing and −0.03 from the dipolar fields between the atoms (without a sample's shape). Half the change in each element's spin–orbit energy is Sc +0.00, Cr +0.03, Te +0.39. That splits what two elements cause together equally between them, and would add up to the first part if second order were exact.", "Orbital moments are means over a site's atoms, projected on orthogonalised (Löwdin) atomic orbitals, in second variation, and positive where parallel to the atom's spin.", "The dipolar part is summed over the spin density of the run without spin–orbit coupling. It leaves out each atom's field on itself, taking an atom to be all the points that lie nearest to it.", "In its projected form, r²SCAN sees the spin density only along the direction that is being tested, so a tilt of the spins away from that direction has no exchange field.", "The finest k-mesh has 1,944 points. The directions' energies are summed on it by tetrahedra, which have no smearing but converge more slowly with the k-mesh. The density, the spin and orbital moments and the elements' shares have a Gaussian smearing of 0.1 eV. The PAW data and the cutoff, of 528 eV, are the defaults of the DFT code."]}, "run_times": {"this_property": ["r²SCAN single point (7 atoms, 243 k-points, spin-polarised): 50 s on 4 vCPUs (Intel Xeon).", "NumPy and SciPy, dipolar sum over the spin density: 6 s on 4 vCPUs (Intel Xeon).", "r²SCAN single point with force-theorem magnetic anisotropy, continued from the converged state (7 atoms, 243 k-points, 1,944-point k-mesh for the non-self-consistent bands, spin-polarised): 9.2 min on 4 vCPUs (Intel Xeon).", "Together these used 40 vCPU-minutes."]}}